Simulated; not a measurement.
{"formula": "LaRu2P2", "space_group": "I4/mmm", "property": "relaxed structure and formation energy", "method": {"name": "r²SCAN", "program": "dft", "known_error": "On compounds other than oxides and halides in our tests, it missed measured formation enthalpies by 0.06 eV per atom and volumes by 1.6% on average. Its competing phases and elements may have used one too. Put on one zero, their energies agreed within 0.13 meV per atom in nine of ten, but about one magnetic run in fifty ended in another state."}, "notes": ["A learned potential took the relaxation's first steps, and DFT finished it. No distortion of lower symmetry was looked for, except any that an order of spins or orbitals brings, so the crystal may be unstable against one.", "The hull is built from a list of measured and predicted phases of these elements, in the same method. Most of those were relaxed by a learned potential and then loosely by DFT, which in a few left the potential's cell as it was.", "In our tests the cohesive energies of 22 transition metals missed by 0.4 eV per atom on average, and a compound carries its elements' errors in proportion.", "The states at the Fermi level are averaged over about 0.1 eV.", "The formation energy is relative to double hcp La, hcp Ru and black P (measured enthalpies usually start from red P or else from white P, which lies higher).", "Our list of phases has no other structure of this formula, so none was compared."], "values": {"formation_energy_eV_per_atom": -1.155, "energy_above_hull_meV_per_atom": 0, "cohesive_energy_eV_per_atom": 5.81, "band_gap_eV": 0.0, "states_at_fermi_level_per_eV_per_atom": 0.54, "unenhanced_sommerfeld_coefficient_mJ_per_K2_per_mol_of_atoms": 1.27, "density_g_per_cm3": 7.53, "volume_Å3_per_atom": 17.77, "magnetic_order": "none", "dimensions_of_bonding": 3, "is_polar": false, "nearest_neighbours_Å": {"Ru–P": 2.32, "La–P": 3.26}, "neighbours": {"La": "8 P at 3.26 Å, 8 Ru at 3.40 Å and 4 La at 4.03 Å [distorted LaP₈ cube; 2 more P at 3.89 Å]", "Ru": "4 P at 2.32 Å, 4 Ru at 2.85 Å and 4 La at 3.40 Å [RuP₄ tetrahedron, angles 104 to 121°]", "P": "4 Ru at 2.32 Å and 4 La at 3.26 Å"}, "lowest_mixture_of_other_formulas": [{"formula": "La2Ru12P7", "space_group": "P-6", "share_of_atoms": 0.6, "formation_energy_eV_per_atom": -0.792, "structure_is_from": "Alexandria"}, {"formula": "LaP", "space_group": "Fm-3m", "share_of_atoms": 0.286, "formation_energy_eV_per_atom": -1.823, "structure_is_from": "the Materials Project"}, {"formula": "RuP", "space_group": "Pnma", "share_of_atoms": 0.114, "formation_energy_eV_per_atom": -0.631, "structure_is_from": "the Materials Project"}], "energy_above_that_mixture_meV_per_atom": -87}, "measured": ["The measured pressure of the first change of structure is 4.6 GPa, to a collapsed tetragonal structure, at 300 K, by x-ray diffraction, on a single crystal (Drachuck et al., arXiv:1706.04123, 2017).", "The measured superconducting critical temperature is 4.1 K, by magnetisation measurements, on single crystals (Drachuck et al., arXiv:1706.04123, 2017).", "The measured Sommerfeld coefficient is 11.5 mJ/K² per mole of formula units, by heat capacity, on single crystals (Moll et al., arXiv:1410.7741, 2014).", "Measured: Sommerfeld coefficient 2.3 mJ/(K² mol of atoms) (by heat capacity, on single crystals)."], "structure": {"cell": {"a": 4.027, "c": 10.958}, "sites": [["La", "2a", 0, 0, 0], ["Ru", "4d", 0, 0.5, 0.25], ["P", "4e", 0, 0, 0.3547]], "relaxed_in": "r²SCAN", "before_relaxation": {"source": "a calculated one from the Materials Project", "space_group": "I4/mmm", "cell": {"a": 4.025, "c": 10.951}, "sites": [["La", "2a", 0, 0, 0], ["Ru", "4d", 0, 0.5, 0.25], ["P", "4e", 0, 0, 0.3549]]}}, "notes_on_the_results": {"notes": ["Through its 8 P, La shares faces with 4 La, edges with 4 La and 8 Ru, and corners with 16 Ru. Through its 4 P, Ru shares edges with 4 La and 4 Ru, and corners with 8 La and 4 Ru (Ru–P–Ru 121°).", "The relaxed crystal is itself among the listed phases, one from the Materials Project, and the Materials Project or the COD lists a sample in its space group.", "No lower state came from starting with parallel or opposed spins."]}, "run_times": {"relaxation_and_ground_state": ["r²SCAN single point, 10 runs: from 7 s (5 atoms, 400 k-points, light settings) to 19 s (10 atoms, 200 k-points, spin-polarised, light settings) on 4 vCPUs (AMD EPYC), summing to 1.7 min.", "r²SCAN single point (10 atoms, 288 k-points, spin-polarised, light settings): 8 s on 16 vCPUs (AMD EPYC).", "r²SCAN relaxation (5 atoms, 400 k-points, 6 steps): 11 s on 4 vCPUs (AMD EPYC).", "r²SCAN single point with band energies (5 atoms, 512 k-points, bands at 210 k-points): 13 s on 4 vCPUs (AMD EPYC).", "Together these used 11 vCPU-minutes."]}}